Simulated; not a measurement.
{"film": "amorphous Ta₂O₅", "guest": "V", "charge": "+4", "method": "Plane-wave PAW DFT in our DFT code, at Γ, in fixed periodic cells with one added atom of the guest. Many starts were proposed by a learned potential, and r²SCAN found every structure here, with a cutoff of 330 eV, coarse grids and a held total spin. Energies are single points at those structures, with a free spin and the program's search for lower electronic states, in r²SCAN, r²SCAN+rVV10 and PBEsol at 570 eV, and in HSE06 and DD-PBE0 at 510 eV. (The cutoffs are smooth, and the program's warnings quote their upper ends, 10% higher.) Another method may prefer another site, spin or path than r²SCAN's. DD-PBE0 is PBE0 with 1/ε∞ of exact exchange, here 0.23. A full shell with a wide gap was tested for a magnetic state only in r²SCAN. There is no spin–orbit coupling, and no thermal or zero-point term. A cell's highest filled and lowest empty Kohn–Sham levels are given where they lie at the guest, shifted for its images, which can put them outside the gap.", "cells": "The film is modelled by 6 periodic cells, with no surface, which were chosen from 8 for a low energy and a wide gap. First the learned potential PET-MAD-S 1.6 quenched them from the melt at a median rate of about 70 K/ps, with springs to keep hot anions from pairing. r²SCAN, in an earlier build of our DFT code, then aged each by keeping whichever of over 100 local disturbances lowered it, and r²SCAN+rVV10 relaxed it to zero stress. This record uses 3 of them.", "check_against_measurements": "This film and charge haven't been checked. In the method's main check, which it missed, singly charged ions' barriers in SiO₂ and As₂Se₃ were about a quarter too low. Six looser comparisons were from 56% too low to 31% too high, and four disputed or doubtful measurements were missed by factors of 2 to 9.", "known_errors": "Cells' barriers scatter by a median 21% of their mean. A missed chain leaves a barrier too high, and a missed site too low. Searched twice as hard from another seed, 11 barriers under 2.8 eV moved by a mean of 7% (37% at worst). Higher ones are usually too high: 11 moved by a mean of 12% (39% at worst), mostly downwards. The RPA, at r²SCAN's structures, differed from 113 full shells' barriers by a mean of 4%, and VASP's r²SCAN from 14 barriers by 1%. In cells four times as large, 9 barriers at charge +1 moved by a mean of 1.4%, and 3 other saddles weren't found again. Real films have rarer and deeper traps, and other defects, than a few small cells do.", "film_alone": {"atoms_in_a_cell": {"O": 75, "Ta": 30}, "density_g_per_cm3": 7.82, "r²SCAN_permittivity_at_Γ_as_a_median_of_three_cells": {"static": 22.33, "optical": 4.35}, "gap_at_Γ_eV": {"r²SCAN": 3.74, "r²SCAN+rVV10": 3.73, "PBEsol": 3.27, "HSE06": 4.81, "DD-PBE0": 5.39}}, "definitions": "A cell's barrier is the highest top on the lowest chain of hops found that takes the guest from its lowest site to a site at least 10 Å away, and counts from the lowest site. The search, in r²SCAN, pulled the guest from the low sites in many directions, ran elastic bands between some of them, converged the saddles that mattered, and relaxed to both sides of each. The other methods were run only at the first site and r²SCAN's one or two highest tops, so they can miss their own highest. It's that atom's own barrier, with no field and no other defect. The charge is the whole cell's, and the barrier has no correction for its images. The film's strain energy is that of its atoms as they stand, with the guest taken away, over the untouched film. Its lasting change compares the last site with the first, each emptied and relaxed. Two of the film's atoms count as bonded up to 0.33 Å over their covalent radii's sum, unless both are Si, Ge, B or P and they share two or more N, O or C neighbours. A bond is listed as broken or made only if their distance also changes by over 0.5 Å, and a metal's contacts with metals, Si or Ge aren't listed.", "this_charge's_mean_energy_over_the_stablest_at_mid-gap_eV": {"r²SCAN": 0.0, "HSE06": 0.0}, "mean_barrier_eV": {"r²SCAN": 2.94, "r²SCAN+rVV10": 2.93, "PBEsol": 2.69, "HSE06": 3.03, "DD-PBE0": 3.02}, "methods_spread_percent_of_r²SCAN's": 12, "methods_agree_on_the_cells'_order": true, "rates": {"about": "log₁₀ of the rate a second of such a move, from each method's mean barrier, with an assumed prefactor of 10¹³ a second, no field, and the film and the charge unchanged. An error of 0.2 eV is 1.5 powers of ten at 400 °C.", "100 °C": {"r²SCAN": -26.7, "r²SCAN+rVV10": -26.6, "PBEsol": -23.3, "HSE06": -27.9, "DD-PBE0": -27.8, "r²SCAN's_slowest_and_fastest_cells": [-31.7, -19.9]}, "400 °C": {"r²SCAN": -9.0, "r²SCAN+rVV10": -8.9, "PBEsol": -7.1, "HSE06": -9.7, "DD-PBE0": -9.6, "r²SCAN's_slowest_and_fastest_cells": [-11.8, -5.2]}}, "by_cell": {"cell 1": {"search": "14 paths that a learned potential proposed, 273 pulls and 11 bands met 199 sites and 59 converged saddles, in 13,881 force calls, of which the last 4,235 gained little or nothing.", "barrier_eV": {"r²SCAN": 2.43, "r²SCAN+rVV10": 2.44, "PBEsol": 2.28, "HSE06": 2.46, "DD-PBE0": 2.46}, "r²SCAN": {"lowest_site": {"film's_bonds_changed": {"broken": {"Ta–O": 2}}, "guest's_Bader_charge_e": 2.17, "cell's_moment_μB": 1.0, "highest_filled_level": {"over_the_film's_valence_edge_eV": 0.97, "share_on_the_guest": 0.74}, "lowest_empty_level": {"over_the_film's_valence_edge_eV": 2.45, "share_on_the_guest": 0.64}, "film's_strain_energy_eV": 7.88}, "highest_top": {"distance_from_the_lowest_site_Å": 8.3, "film's_bonds_changed_since_then": {"broken": {"Ta–O": 8}, "made": {"Ta–O": 6}}, "neighbours_Å": "O 1.67, O 1.87, O 1.91, O 2.19, O 2.23", "guest's_Bader_charge_e": 2.16, "cell's_moment_μB": 1.0, "guest's_Hirshfeld_moment_μB": 0.97, "highest_filled_level": {"over_the_film's_valence_edge_eV": 0.43, "share_on_the_guest": 0.68}, "lowest_empty_level": {"over_the_film's_valence_edge_eV": 2.01, "share_on_the_guest": 0.66}, "film's_strain_energy_eV": 10.14}, "hops": [{"neighbours_at_the_top_Å": "O 1.78, O 1.80, O 1.83, O 2.09, O 2.39, O 2.39, O 2.42", "neighbours_there_Å": "O 1.64, O 1.90, O 2.00, O 2.01, O 2.05, O 2.39", "guest_moves_Å": 3.0, "film's_largest_move_Å": 1.0, "lesser_sites_passed": 2}, {"guest_moves_Å": 3.1, "film's_largest_move_Å": 0.7, "lesser_sites_passed": 3}, {"neighbours_there_Å": "O 1.63, O 1.91, O 1.92, O 1.99, O 1.99", "guest_moves_Å": 2.4, "film's_largest_move_Å": 2.7, "lesser_sites_passed": 2}, {"neighbours_at_the_top_Å": "O 1.67, O 1.87, O 1.91, O 2.19, O 2.23", "guest_moves_Å": 1.7, "film's_largest_move_Å": 0.8, "lesser_sites_passed": 2}, {"neighbours_there_Å": "O 1.77, O 1.87, O 1.88, O 1.90, O 1.96", "guest_moves_Å": 2.1, "film's_largest_move_Å": 1.6}, {"top_is": "the highest point of a pull or a band, as no saddle converged", "neighbours_at_the_top_Å": "O 1.85, O 1.87, O 1.89, O 2.00, O 2.13, O 2.21", "guest_moves_Å": 0.8, "film's_largest_move_Å": 0.5}], "film's_bonds_changed_at_the_end": {"broken": {"Ta–O": 6}, "made": {"Ta–O": 5}}, "lasting_change_in_the_film_eV": 1.6}}, "cell 2": {"search": "24 paths that a learned potential proposed, 530 pulls and 19 bands met 375 sites and 92 converged saddles, in 28,045 force calls, of which the last 5,440 gained little or nothing. It had gone on from a lower site that was found after it first ended.", "barrier_eV": {"r²SCAN": 3.31, "r²SCAN+rVV10": 3.26, "PBEsol": 2.98, "HSE06": 3.57, "DD-PBE0": 3.53}, "r²SCAN": {"lowest_site": {"film's_bonds_changed": {"broken": {"Ta–O": 14}, "made": {"Ta–O": 12}}, "neighbours_Å": "O 1.68, O 1.92, O 1.93, O 1.97, O 2.07, O 2.74", "cell's_moment_μB": 1.0, "guest's_Hirshfeld_moment_μB": 0.95, "highest_filled_level": {"over_the_film's_valence_edge_eV": 0.98, "share_on_the_guest": 0.73}, "lowest_empty_level": {"share_on_the_guest": 0.61}, "film's_strain_energy_eV": 8.59}, "highest_top": {"distance_from_the_lowest_site_Å": 5.4, "film's_bonds_changed_since_then": {"broken": {"Ta–O": 3}, "made": {"Ta–O": 5}}, "neighbours_Å": "O 1.82, O 1.85, O 1.96, O 2.08, O 2.19, O 2.20", "guest's_Bader_charge_e": 2.15, "cell's_moment_μB": 1.0, "guest's_Hirshfeld_moment_μB": 0.99, "highest_filled_level": {"over_the_film's_valence_edge_eV": 0.28, "share_on_the_guest": 0.68}, "lowest_empty_level": {"over_the_film's_valence_edge_eV": 1.61, "share_on_the_guest": 0.66}, "film's_strain_energy_eV": 9.15}, "hops": [{"neighbours_at_the_top_Å": "O 1.69, O 1.73, O 1.80, O 2.52, O 2.67", "neighbours_there_Å": "O 1.69, O 1.76, O 1.79, O 1.89", "guest_moves_Å": 2.0, "film's_largest_move_Å": 0.9, "lesser_sites_passed": 1}, {"neighbours_at_the_top_Å": "O 1.82, O 1.85, O 1.96, O 2.08, O 2.19, O 2.20", "guest_moves_Å": 4.0, "film's_largest_move_Å": 1.8, "lesser_sites_passed": 3}, {"guest_moves_Å": 2.1, "film's_largest_move_Å": 1.0, "lesser_sites_passed": 2}, {"top_is": "the highest point of a pull or a band, as no saddle converged", "neighbours_at_the_top_Å": "O 1.66, O 1.79, O 1.88, O 1.89, O 2.72", "neighbours_there_Å": "O 1.70, O 1.90, O 1.91, O 1.94, O 2.00, O 2.77", "guest_moves_Å": 0.7, "film's_largest_move_Å": 1.3, "lesser_sites_passed": 3}, {"neighbours_at_the_top_Å": "O 1.72, O 1.85, O 1.91, O 1.93, O 2.08, O 2.21", "neighbours_there_Å": "O 1.74, O 1.84, O 1.94, O 1.99, O 2.08, O 2.28", "guest_moves_Å": 3.4, "film's_largest_move_Å": 2.4, "lesser_sites_passed": 3}, {"neighbours_at_the_top_Å": "O 1.72, O 1.87, O 1.92, O 1.97, O 2.09, O 2.65", "neighbours_there_Å": "O 1.71, O 1.83, O 1.90, O 1.93, O 2.10", "guest_moves_Å": 1.7, "film's_largest_move_Å": 0.7, "lesser_sites_passed": 1}], "film's_bonds_changed_at_the_end": {"broken": {"Ta–O": 19}, "made": {"Ta–O": 22}}, "lasting_change_in_the_film_eV": 0.04}}, "cell 3": {"search": "13 paths that a learned potential proposed, 452 pulls and 23 bands met 300 sites and 73 converged saddles, in 24,153 force calls, of which the last 6,008 gained little or nothing. It had gone on from a lower site that was found after it first ended.", "barrier_eV": {"r²SCAN": 3.07, "r²SCAN+rVV10": 3.09, "PBEsol": 2.82, "HSE06": 3.08, "DD-PBE0": 3.08}, "r²SCAN": {"lowest_site": {"film's_bonds_changed": {"made": {"Ta–O": 2}}, "guest's_Bader_charge_e": 2.19, "cell's_moment_μB": 1.0, "guest's_Hirshfeld_moment_μB": 0.92, "highest_filled_level": {"share_on_the_guest": 0.71}, "lowest_empty_level": {"over_the_film's_valence_edge_eV": 2.42, "share_on_the_guest": 0.62}, "film's_strain_energy_eV": 7.95}, "highest_top": {"distance_from_the_lowest_site_Å": 2.4, "film's_bonds_changed_since_then": {"broken": {"Ta–O": 3}, "made": {"Ta–O": 4}}, "neighbours_Å": "O 1.73, O 1.73, O 1.87, O 1.89, O 2.48", "guest's_Bader_charge_e": 2.1, "cell's_moment_μB": 1.0, "guest's_Hirshfeld_moment_μB": 0.93, "highest_filled_level": {"over_the_film's_valence_edge_eV": 0.19, "share_on_the_guest": 0.71}, "lowest_empty_level": {"over_the_film's_valence_edge_eV": 1.74, "share_on_the_guest": 0.66}, "film's_strain_energy_eV": 8.24}, "hops": [{"neighbours_at_the_top_Å": "O 1.73, O 1.73, O 1.87, O 1.89, O 2.48", "neighbours_there_Å": "O 1.73, O 1.85, O 1.89, O 1.93, O 2.01", "guest_moves_Å": 4.5, "film's_largest_move_Å": 1.8, "lesser_sites_passed": 5}, {"neighbours_at_the_top_Å": "O 1.81, O 1.85, O 1.87, O 2.04, O 2.08, O 2.33", "guest_moves_Å": 1.8, "film's_largest_move_Å": 1.2}, {"neighbours_at_the_top_Å": "O 1.74, O 1.76, O 1.82, O 1.91", "neighbours_there_Å": "O 1.68, O 1.88, O 1.92, O 1.97, O 2.00", "guest_moves_Å": 2.9, "film's_largest_move_Å": 1.3, "lesser_sites_passed": 3}, {"guest_moves_Å": 2.0, "film's_largest_move_Å": 2.0, "lesser_sites_passed": 3}, {"neighbours_at_the_top_Å": "O 1.72, O 1.73, O 1.83, O 2.17, O 2.33", "neighbours_there_Å": "O 1.75, O 1.81, O 1.81, O 1.83, O 2.23", "guest_moves_Å": 2.4, "film's_largest_move_Å": 1.1, "lesser_sites_passed": 1}, {"neighbours_at_the_top_Å": "O 1.71, O 1.72, O 1.85, O 2.04, O 2.62", "guest_moves_Å": 1.9, "film's_largest_move_Å": 0.7, "lesser_sites_passed": 1}], "film's_bonds_changed_at_the_end": {"broken": {"Ta–O": 10}, "made": {"Ta–O": 11}}, "lasting_change_in_the_film_eV": 0.9}}}, "doubts": ["Some of these results are doubtful; see the notes after them."], "notes_on_the_results": {"doubts": ["In cell 1 the guest leaves the film damaged, so a lower way probably exists, which may be a collective one.", "In cell 3 the guest leaves the film damaged, so a lower way probably exists, which may be a collective one."]}, "run_times": ["further relaxations at one charge, in r²SCAN at the searches' cutoff, in our DFT code, 3 runs (106 atoms): 171 to 212 s each on one H100.", "a stretch of the search for hops, in r²SCAN at the searches' cutoff, in our DFT code, 10 runs (106 atoms): 728 to 2,157 s each on one H100.", "searches for saddles and their ends with a learned potential, and not DFT, 10 runs (106 atoms): 439 to 815 s each on one shared H100.", "saddles from proposed paths, in r²SCAN at the searches' cutoff, in our DFT code, 5 runs (106 atoms): 162 to 642 s each on one H100.", "bands that could complete a lower chain, in r²SCAN at the searches' cutoff, in our DFT code, 4 runs (106 atoms): 41 to 136 s each on one H100.", "single points in r²SCAN, with the search for lower states, in our DFT code, 14 runs (105 to 106 atoms): 245 to 1,234 s each on 8 vCPUs (AMD EPYC 9755).", "single points in r²SCAN, then r²SCAN+rVV10, then PBEsol, with the search for lower states, in our DFT code, 7 runs (106 atoms): 322 to 592 s each on 8 vCPUs (AMD EPYC 9755, AMD EPYC 9845).", "single points in HSE06, then DD-PBE0, with the search for lower states, in our DFT code, 7 runs (106 atoms): 32 to 44 s each on one H100.", "relaxations of the film with the guest taken out, in r²SCAN at the searches' cutoff, in our DFT code, 5 runs (105 atoms): 232 to 611 s each on 4 vCPUs (AMD EPYC 9755)."]}